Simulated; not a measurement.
{"material": "Ru(0001) on Ti-ended PbTiO₃(100) (tetragonal perovskite structure)", "family": "metal films on oxides and halides", "design": {"metal": "Ru(0001)", "substrate": "PbTiO3(100):Ti"}, "interface": "Ru(0001) on Ti-ended PbTiO₃(100) (tetragonal perovskite structure)", "metal_structure": "hcp", "model": "A clean film on a clean face, at 0 K. It is strained to a common cell with at least six of its atoms to a layer, and never to a smaller one or a multiple of that, even where the two lattices match, so it usually meets the face at many different sites. The work of adhesion is the work to part them, or twice the metal's surface energy if that is less. The contact angle follows from it by the Young–Dupré equation.", "method": "r²SCAN+rVV10 with PAW at 450 eV, in the DFT code. The learned potential PET-MAD searched for the face's reconstruction and the film's placing, and DFT relaxed the lowest that it found, with the ceramic's lower half held and the film's outer layers rigid. There is no dipole correction. Each material's crystal and surface energy, and an insulator's band edges, were calculated once beforehand, and aren't among this design's timed runs.", "check_against_measurements": {"summary": "The work of adhesion was compared with published wetting, mostly read at second hand (Harding 1970, Ogino 1973, Li 1992, Gladkikh 2015, and others). Nearly all is of liquid drops, whose works were divided by 0.78, the median ratio of the liquids' measured tensions to the calculated surface energies. On 46 pairs, changes were 0.73 J/m² off, against 0.84 for predicting none, but changes of substrate alone were no better than predicting none, and Fe, Co and Ni on silica came out about 1 J/m² too low. So the least change is supported only for a change of metal. A single contact angle, fitted to all pairs, does better, at 0.60. Pairs that reacted in the laboratory were left out, though some are allowed here, such as Ti on MgO. The angle was not scored, and the height and the barrier are unchecked. Three pairs that were found later, on Y₂O₃ and BaTiO₃, were missed by 0.4 to 0.6 J/m², and leave those figures nearly as they are. Only 16 of the listed crystals were compared, so the rest are unchecked, as are films of Sb, Bi and compounds.", "properties": {"work of adhesion": {"bar": "missed, with an error in a change of 0.73 J/m² where at most 0.45 was allowed, and 73% of signs right where 80% were needed", "least_change_taken_as_resolved": "0.8 J/m²"}}, "failed": {"a work of adhesion's change between two substrates": "an error in a change of 0.68 J/m², against a bar of 0.45 and 0.60 for predicting no change"}}, "warnings": ["This face's ending names its highest atoms, or an ionic crystal's highest cation, which needn't make up its whole outer plane.", "A barrier below about 1 eV may be no barrier at all, since r²SCAN's Fermi level stops near its own conduction edge, which lies up to 0.8 eV below HSE06's.", "There is no Hubbard U, and no spin unless the metal is a magnet, so electrons that pass to the oxide's cations are poorly described.", "There is no spin–orbit coupling, which weakens the bonds of metallic bismuth, and lowers the conduction edge of a compound of lead or bismuth."], "work_of_adhesion_J_per_m2": 2.05, "work_to_part_J_per_m2": 2.05, "work_to_part_before_sides_relax_J_per_m2": 2.68, "work_to_part_by_PET_MAD_J_per_m2": 1.41, "contact_angle_degrees": 112, "metal_surface_energy_J_per_m2": 3.24, "ceramic_surface_energy_mean_of_both_faces_J_per_m2": 1.07, "first_layer_above_highest_ceramic_atom_angstrom": 2.08, "first_layer_to_nearest_ceramic_atom": {"Ru–Ti": {"least_angstrom": 2.45, "mean_angstrom": 2.77}, "Ru–O": {"least_angstrom": 2.12, "mean_angstrom": 2.32}, "Ru–Pb": {"least_angstrom": 4.13, "mean_angstrom": 4.39}}, "in_the_top_angstrom_of_a_cell_of_the_bare_face": "2 O and 1 Ti", "area_angstrom2": 65.3, "film_principal_strains": [0.0667, -0.0268], "angle_as_laid_between_film_shortest_in_plane_bond_and_face_shortest_repeat_degrees": 8.8, "k_mesh": [5, 2, 1], "electron_barrier_with_HSE06_edges_eV": 0.84, "ceramic_HSE06_gap_on_its_mesh_eV": 2.93, "barrier_range_over_the_middle_atoms_eV": 0.22, "barrier_definition": "The bulk's HSE06 conduction edge, lined up on the electrostatic potential at the slab's middle atoms, less the slab's r²SCAN+rVV10 Fermi level. The range is the span of those atoms' line-ups. That span is between single sites of a thin, relaxed slab, and isn't the mean's error. In 173 test designs the innermost atoms alone moved the mean by at most about 0.25 eV.", "bulk_HSE06_and_r2SCAN_edges_seconds_on_16_CPUs": 9, "crystals": ["PbTiO₃ is indexed in P4mm, with a = 3.874 Å, c = 4.215 Å, as DFT relaxed it. It started from the Crystallography Open Database's entry 2107521, which PET-MAD relaxed first."], "structure_relaxed_by_PET_MAD": {"cell_angstrom": [[3.874, 4.215, 0.0], [-7.749, 8.43, 0.0], [0.0, 0.0, 29.226]], "elements": ["Ti", "Ti", "Ti", "Ti", "O", "O", "O", "O", "O", "O", "O", "O", "Pb", "Pb", "Pb", "Pb", "O", "O", "O", "O", "Ti", "Ti", "Ti", "Ti", "O", "O", "O", "O", "O", "O", "O", "O", "Pb", "Pb", "Pb", "Pb", "O", "O", "O", "O", "Ti", "Ti", "Ti", "Ti", "O", "O", "O", "O", "O", "O", "O", "O", "Pb", "Pb", "Pb", "Pb", "O", "O", "O", "O", "Ru", "Ru", "Ru", "Ru", "Ru", "Ru", "Ru", "Ru", "Ru", "Ru", "Ru", "Ru", "Ru", "Ru", "Ru", "Ru", "Ru", "Ru", "Ru", "Ru", "Ru", "Ru", "Ru", "Ru", "Ru", "Ru", "Ru", "Ru", "Ru", "Ru", "Ru", "Ru", "Ru", "Ru", "Ru", "Ru", "Ru", "Ru", "Ru", "Ru"], "positions_angstrom": [[-1.965, 2.496, 15.128], [-1.917, 6.388, 15.153], [-5.782, 6.242, 15.231], [1.891, 2.467, 15.159], [2.371, 4.931, 15.27], [-2.22, 4.512, 15.201], [-1.717, 8.635, 15.22], [-6.12, 9.12, 15.3], [-0.013, 6.315, 15.202], [-3.868, 6.739, 15.307], [-3.864, 10.968, 15.312], [0.077, 3.091, 15.225], [-3.905, 4.244, 13.082], [-3.914, 8.34, 13.229], [0.091, 0.083, 13.46], [0.046, 4.327, 13.13], [-1.932, 2.642, 13.182], [-1.975, 6.755, 13.222], [-5.776, 6.799, 13.316], [1.936, 2.708, 13.233], [-1.9, 2.257, 11.242], [-1.948, 6.467, 11.239], [-5.855, 6.493, 11.265], [1.969, 2.284, 11.273], [1.944, 4.711, 11.254], [-1.984, 4.699, 11.254], [-1.944, 8.932, 11.32], [-5.763, 8.943, 11.342], [-0.019, 6.826, 11.278], [-3.888, 6.863, 11.313], [-3.853, 11.044, 11.283], [0.015, 2.638, 11.269], [-0.0, 8.407, 9.332], [-3.874, 8.407, 9.332], [-3.874, 12.622, 9.332], [-0.0, 4.192, 9.332], [-1.937, 2.609, 9.332], [-1.937, 6.824, 9.332], [-5.812, 6.824, 9.332], [1.937, 2.609, 9.332], [-1.937, 2.232, 7.343], [-1.937, 6.447, 7.343], [-5.812, 6.447, 7.343], [1.937, 2.232, 7.343], [1.939, 4.669, 7.339], [-1.935, 4.669, 7.339], [-1.935, 8.884, 7.339], [-5.81, 8.884, 7.339], [0.0, 6.845, 7.377], [-3.874, 6.845, 7.377], [-3.874, 11.06, 7.377], [0.0, 2.63, 7.377], [-0.003, 8.214, 5.5], [-3.878, 8.214, 5.5], [-3.878, 12.429, 5.5], [-0.003, 3.999, 5.5], [-1.937, 2.619, 5.501], [-1.937, 6.834, 5.501], [-5.811, 6.834, 5.501], [1.937, 2.619, 5.501], [3.613, 10.24, 17.322], [1.596, 8.238, 17.289], [-1.299, 8.494, 17.327], [0.596, 10.625, 17.369], [-1.918, 11.061, 17.634], [-4.571, 11.417, 17.391], [-0.03, 13.131, 17.492], [-2.662, 13.51, 17.4], [-5.377, 13.877, 17.354], [-3.584, 16.024, 17.3], [1.184, 6.6, 19.4], [3.044, 8.667, 19.397], [0.281, 9.043, 19.414], [2.305, 11.17, 19.403], [-0.362, 11.652, 19.547], [-3.195, 12.07, 19.543], [-2.412, 9.438, 19.505], [-1.218, 14.157, 19.474], [-3.907, 14.583, 19.416], [-5.926, 12.423, 19.421], [3.47, 10.192, 21.598], [1.532, 8.085, 21.598], [-1.18, 8.507, 21.598], [0.758, 10.614, 21.598], [-1.954, 11.036, 21.598], [-4.667, 11.457, 21.598], [-0.017, 13.143, 21.598], [-2.729, 13.564, 21.598], [-5.441, 13.986, 21.598], [-3.504, 16.093, 21.598], [1.145, 6.54, 23.726], [3.082, 8.647, 23.726], [0.37, 9.069, 23.726], [2.307, 11.176, 23.726], [-0.405, 11.598, 23.726], [-3.117, 12.019, 23.726], [-2.342, 9.49, 23.726], [-1.18, 14.127, 23.726], [-3.892, 14.548, 23.726], [-5.829, 12.441, 23.726]]}, "structure_relaxed_by_DFT": {"cell_angstrom": [[3.874, 4.215, 0.0], [-7.749, 8.43, 0.0], [0.0, 0.0, 29.226]], "elements": ["Ti", "Ti", "Ti", "Ti", "O", "O", "O", "O", "O", "O", "O", "O", "Pb", "Pb", "Pb", "Pb", "O", "O", "O", "O", "Ti", "Ti", "Ti", "Ti", "O", "O", "O", "O", "O", "O", "O", "O", "Pb", "Pb", "Pb", "Pb", "O", "O", "O", "O", "Ti", "Ti", "Ti", "Ti", "O", "O", "O", "O", "O", "O", "O", "O", "Pb", "Pb", "Pb", "Pb", "O", "O", "O", "O", "Ru", "Ru", "Ru", "Ru", "Ru", "Ru", "Ru", "Ru", "Ru", "Ru", "Ru", "Ru", "Ru", "Ru", "Ru", "Ru", "Ru", "Ru", "Ru", "Ru", "Ru", "Ru", "Ru", "Ru", "Ru", "Ru", "Ru", "Ru", "Ru", "Ru", "Ru", "Ru", "Ru", "Ru", "Ru", "Ru", "Ru", "Ru", "Ru", "Ru"], "positions_angstrom": [[-1.949, 2.483, 15.095], [-1.924, 6.392, 15.121], [-5.79, 6.204, 15.162], [1.903, 2.488, 15.124], [2.347, 4.894, 15.228], [-2.216, 4.491, 15.169], [-1.719, 8.584, 15.228], [-6.122, 9.134, 15.26], [-0.013, 6.311, 15.157], [-3.868, 6.702, 15.259], [-3.86, 10.925, 15.269], [0.058, 3.053, 15.191], [-3.889, 4.221, 13.111], [-3.926, 8.337, 13.211], [0.086, 0.094, 13.438], [0.044, 4.344, 13.154], [-1.933, 2.618, 13.162], [-1.974, 6.734, 13.193], [-5.774, 6.81, 13.261], [1.938, 2.709, 13.203], [-1.898, 2.25, 11.236], [-1.945, 6.462, 11.238], [-5.852, 6.486, 11.269], [1.965, 2.289, 11.271], [1.942, 4.7, 11.23], [-1.985, 4.691, 11.239], [-1.94, 8.924, 11.305], [-5.757, 8.945, 11.328], [-0.015, 6.812, 11.259], [-3.884, 6.86, 11.283], [-3.854, 11.044, 11.258], [0.01, 2.627, 11.249], [0.0, 8.407, 9.332], [-3.874, 8.407, 9.332], [-3.874, 12.622, 9.332], [0.0, 4.192, 9.332], [-1.937, 2.609, 9.332], [-1.937, 6.824, 9.332], [-5.812, 6.824, 9.332], [1.937, 2.609, 9.332], [-1.937, 2.232, 7.343], [-1.937, 6.447, 7.343], [-5.812, 6.447, 7.343], [1.937, 2.232, 7.343], [1.939, 4.669, 7.339], [-1.935, 4.669, 7.339], [-1.935, 8.884, 7.339], [-5.81, 8.884, 7.339], [0.0, 6.845, 7.377], [-3.874, 6.845, 7.377], [-3.874, 11.06, 7.377], [0.0, 2.63, 7.377], [-0.003, 8.214, 5.5], [-3.878, 8.214, 5.5], [-3.878, 12.429, 5.5], [-0.003, 3.999, 5.5], [-1.937, 2.619, 5.501], [-1.937, 6.834, 5.501], [-5.811, 6.834, 5.501], [1.937, 2.619, 5.501], [3.569, 10.218, 17.276], [1.591, 8.209, 17.268], [-1.28, 8.505, 17.32], [0.583, 10.59, 17.327], [-1.944, 11.077, 17.525], [-4.59, 11.384, 17.348], [-0.058, 13.085, 17.44], [-2.673, 13.516, 17.344], [-5.412, 13.861, 17.32], [-3.583, 16.007, 17.274], [1.127, 6.552, 19.362], [3.059, 8.67, 19.343], [0.298, 9.034, 19.365], [2.274, 11.16, 19.367], [-0.438, 11.59, 19.462], [-3.191, 12.043, 19.473], [-2.391, 9.473, 19.419], [-1.24, 14.129, 19.394], [-3.95, 14.55, 19.355], [-5.911, 12.414, 19.38], [3.45, 10.183, 21.488], [1.513, 8.076, 21.488], [-1.199, 8.497, 21.488], [0.738, 10.605, 21.488], [-1.974, 11.026, 21.488], [-4.686, 11.448, 21.488], [-0.036, 13.134, 21.488], [-2.749, 13.555, 21.488], [-5.461, 13.977, 21.488], [-3.524, 16.084, 21.488], [1.126, 6.53, 23.616], [3.063, 8.638, 23.616], [0.351, 9.059, 23.616], [2.288, 11.167, 23.616], [-0.424, 11.588, 23.616], [-3.136, 12.01, 23.616], [-2.361, 9.481, 23.616], [-1.199, 14.117, 23.616], [-3.911, 14.539, 23.616], [-5.848, 12.431, 23.616]]}, "run_times": ["search of a film's placings with PET-MAD (100 atoms): 93 s on 16 vCPUs (AMD EPYC).", "r²SCAN+rVV10 relaxation of a slab, 5 runs (40 to 100 atoms): 101 to 554 s each on 16 vCPUs (AMD EPYC, Intel Xeon).", "r²SCAN+rVV10 levels of a slab (100 atoms): 59 s on 16 vCPUs (AMD EPYC)."]}